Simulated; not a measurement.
{"formula": "Y2Fe14B", "space_group": "P4_2/mnm", "property": "sound speeds, the Debye temperature, and rough estimates of the thermal conductivity", "method": {"name": "Christoffel's equation for sound, starting from the crystal as relaxed in RPBE", "program": "dft", "run_in": "RPBE", "by_quantity": ["Debye temperature, longitudinal speed of sound, transverse speed of sound: RPBE, from the elastic constants"], "in_general": "The elastic constants, from strained cells in the ground state's own method, give the speeds and the Debye temperature. Cahill's model gives the conductivity of a glass, and Slack's formula a rough one for the crystal, with no scattering calculated and the anharmonicity guessed from Poisson's ratio. In our test on 51 measured crystals, with r²SCAN's elastic constants, Slack's was typically off by a factor of 2.6, either way. The ground state's own program gives the stresses. Our own scripts fit the elastic constants to them, and apply the published formulas."}, "values": {"longitudinal_sound_speed_of_a_polycrystal_in_km/s": 5.73, "shear_sound_speed_of_a_polycrystal_in_km/s": 3.19, "Debye_mean_of_the_sound_speeds_in_km/s": 3.55, "highest_sound_speed_in_any_direction_in_km/s": 5.88, "lowest_sound_speed_in_any_direction_in_km/s": 2.9, "acoustic_impedance_of_a_polycrystal_in_MRayl": 39.5, "Debye_temperature_from_the_elastic_constants_in_K": 441, "least_lattice_thermal_conductivity_at_300_K_by_Cahill's_model_in_W/(m_K)": 1.02, "lattice_thermal_conductivity_at_300_K_by_Slack's_formula_in_W/(m_K)": null}, "structure": {"cell": {"a": 8.813, "c": 12.045}, "sites": [["Y", "4f", 0.1436, 0.1436, 0], ["Y", "4g", 0.2661, 0.7339, 0], ["Fe", "4c", 0, 0.5, 0], ["Fe", "4e", 0, 0, 0.3849], ["Fe", "8j", 0.1834, 0.1834, 0.254], ["Fe", "8j", 0.4027, 0.4027, 0.2988], ["Fe", "16k", 0.0362, 0.6407, 0.175], ["Fe", "16k", 0.0658, 0.7253, 0.3734], ["B", "4f", 0.375, 0.375, 0]], "relaxed_in": "RPBE", "starting_structure": "a measured one from the Crystallography Open Database"}, "notes_on_the_results": {"notes": ["Sound, from the elastic constants by the DFT code's RPBE: in a polycrystal 5.73 km/s lengthwise and 3.19 in shear, from a bulk modulus of 133 GPa, a shear modulus of 70.0 GPa and a density of 6.89 g/cm³. Its acoustic impedance is 39.5 MRayl.", "The three waves' speeds in km/s are 5.88, 3.15 and 2.90 along a; 5.86, 3.15 and 3.15 along c. Over all directions they range from 2.90 to 5.88.", "Debye temperature: 441 K, from a mean speed of 3.55 km/s, which is over the single crystal's directions and weights the slowest waves most.", "Cahill's model gives 1.02 W/(m K) at 300 K for the conductivity that its lattice would have as a glass, which is roughly the least that it could have.", "In RPBE it is a metal, whose electrons carry and scatter heat, so Slack's estimate is left out."]}, "run_times": {"this_calculation": ["RPBE relaxation in a fixed cell for the elastic constants, 2 runs (68 atoms, 100 k-points, spin-polarised, 6 steps): 22 min each on 32 vCPUs (AMD EPYC).", "RPBE relaxation in a fixed cell for the elastic constants, 3 runs (68 atoms, 100 k-points, spin-polarised): from 30 min (3 steps) to 5.4 h (6 steps) on 16 vCPUs, summing to 6.7 h.", "Together these used 131 vCPU-hours."]}}